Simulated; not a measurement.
{"material": "amorphous Ho₀.₇Ga₀.₃O₁.₅ on 4H-SiC", "family": "amorphous insulators on GaN and silicon carbide", "design": {"channel": "4H-SiC", "host": "Ho", "guest": "Ga", "share": 0.3, "nitrogen": 0}, "what": "one periodic stack of amorphous Ho₀.₇Ga₀.₃O₁.₅ and 4H-SiC(0001), with two interfaces", "formula": "Ga12Ho28C120H24O72Si120", "method": "Quenched from the melt with the learned potential PET-MAD, and partly relaxed in r²SCAN (our DFT code) with the channel's inner planes held. The barriers use this stack's line-up, HSE06 edges for the channel, and dielectric-dependent PBE0 edges for the vibrating glass. The channel is two mirrored halves, whose backs are capped with hydrogen and face each other across a gap.", "check_against_measurements": {"summary": "Barriers for holes were compared with 18 photoemission values from three groups, mostly of simple oxides on GaN. A change of insulator within one group's values was 0.63 eV off, against 1.03 eV for predicting no change, but among the metal oxides alone it was hardly better than predicting no change. Barriers for electrons failed the same check (1.6 eV off, no better than no change), and oxynitrides, the interface's own dipole and the other properties are unchecked.", "properties": {"barrier for holes": {"bar": "missed, with an error in a change of 0.63 eV, where 0.5 was allowed and predicting no change gives 1.03", "least_change_taken_as_resolved": "0.65 eV"}}, "failed": {"barrier for electrons": "an error in a change of 1.63 eV, against a bar of 0.50 and 1.60 for predicting no change"}}, "known_limit": "Against 12 measured cases on GaN and SiC, ten of this method's conduction edges were within about 0.8 eV, as often high as low. MgO's was about 3 eV too low, and that of an oxide of Al and Ti 1.5 eV too high. So a change in the barrier for electrons between insulators was no better than predicting none. Where our DFT code holds a lanthanide's 4f shell in the core, it uses pslibrary's PAW files with an added f projector. That projector was set by agreement with VASP, so a repeat in VASP isn't wholly independent.", "caveats": ["The learned potential treated Ho as Y. DFT has Ho with its 4f shell in the core, so the edges leave out any 4f levels.", "By our own rule, a cell is partly crystallised if its cations' strongest Bragg peak is over half a perfect crystal's. Glassy ones have 0.15 to 0.4 of it, and some lie between.", "The hybrid's gaps of these glasses can miss those of real films by about 2 eV either way. Silica's is 9.9 eV against a measured 8.9 (Afanas'ev and Stesmans, 2000), and MgO's barriers on GaN are 2.3 eV for holes and 0.1 for electrons, against a measured 1.2 and 2.8 (Supardan and colleagues, 2019)."], "quench_ps": 13.8, "partly_crystallised": false, "strongest_bragg_peak_of_the_cations": 0.259, "barriers_ev": {"electrons": -0.366, "holes": 2.598}, "r2scan_gap_at_one_k_point_ev": 2.131, "largest_force_left_ev_angstrom": 0.105, "structure_from_learned_potential": {"lattice_angstrom": [[9.228, 5.328, 0.0], [-9.228, 5.328, 0.0], [0.0, 0.0, 45.1]], "sites_fractional": [["Si", 0.9996, 0.5023, 0.6085], ["Si", 0.1668, 0.832, 0.6099], ["Si", 0.0046, 0.0017, 0.6079], ["Si", 0.1652, 0.3343, 0.6071], ["Si", 0.3396, 0.67, 0.608], ["Si", 0.3338, 0.1702, 0.6086], ["Si", 0.4999, 0.5001, 0.6085], ["Si", 0.668, 0.8367, 0.6082], ["Si", 0.4957, 0.9994, 0.6077], ["Si", 0.666, 0.3308, 0.6084], ["Si", 0.8328, 0.6706, 0.608], ["Si", 0.8342, 0.1712, 0.6053], ["C", 0.1687, 0.6673, 0.5948], ["C", 0.3298, 0.0013, 0.5944], ["C", 0.1675, 0.1691, 0.5939], ["C", 0.3334, 0.4994, 0.5941], ["C", 0.5027, 0.8361, 0.5937], ["C", 0.501, 0.3344, 0.5945], ["C", 0.6646, 0.668, 0.5943], ["C", 0.8363, 0.0021, 0.5943], ["C", 0.665, 0.166, 0.5931], ["C", 0.8327, 0.5011, 0.5946], ["C", 0.0017, 0.8343, 0.5943], ["C", 0.0019, 0.3375, 0.5934], ["Si", 0.1669, 0.667, 0.5525], ["Si", 0.3322, 0.0001, 0.5524], ["Si", 0.1669, 0.1669, 0.5519], ["Si", 0.3333, 0.4997, 0.552], ["Si", 0.5005, 0.8338, 0.5519], ["Si", 0.5002, 0.3335, 0.5522], ["Si", 0.6659, 0.6666, 0.5522], ["Si", 0.8336, 0.9998, 0.5519], ["Si", 0.6659, 0.1665, 0.5516], ["Si", 0.8332, 0.5003, 0.5523], ["Si", 0.0007, 0.8335, 0.5522], ["Si", 0.0008, 0.3346, 0.5515], ["C", 0.1667, 0.5, 0.538], ["C", 0.3333, 0.8333, 0.538], ["C", 0.1667, 1.0, 0.538], ["C", 0.3333, 0.3333, 0.538], ["C", 0.5, 0.6667, 0.538], ["C", 0.5, 0.1667, 0.538], ["C", 0.6667, 0.5, 0.538], ["C", 0.8333, 0.8333, 0.538], ["C", 0.6667, 1.0, 0.538], ["C", 0.8333, 0.3333, 0.538], ["C", 0.0, 0.6667, 0.538], ["C", 0.0, 0.1667, 0.538], ["Si", 0.1667, 0.5, 0.496], ["Si", 0.3333, 0.8333, 0.496], ["Si", 0.1667, 1.0, 0.496], ["Si", 0.3333, 0.3333, 0.496], ["Si", 0.5, 0.6667, 0.496], ["Si", 0.5, 0.1667, 0.496], ["Si", 0.6667, 0.5, 0.496], ["Si", 0.8333, 0.8333, 0.496], ["Si", 0.6667, 1.0, 0.496], ["Si", 0.8333, 0.3333, 0.496], ["Si", 0.0, 0.6667, 0.496], ["Si", 0.0, 0.1667, 0.496], ["C", 0.1667, 0.6667, 0.482], ["C", 0.3333, 0.0, 0.482], ["C", 0.1667, 0.1667, 0.482], ["C", 0.3333, 0.5, 0.482], ["C", 0.5, 0.8333, 0.482], ["C", 0.5, 0.3333, 0.482], ["C", 0.6667, 0.6667, 0.482], ["C", 0.8333, 0.0, 0.482], ["C", 0.6667, 0.1667, 0.482], ["C", 0.8333, 0.5, 0.482], ["C", 0.0, 0.8333, 0.482], ["C", 0.0, 0.3333, 0.482], ["Si", 0.1667, 0.6667, 0.4401], ["Si", 0.3333, 0.0, 0.4401], ["Si", 0.1667, 0.1667, 0.4401], ["Si", 0.3333, 0.5, 0.4401], ["Si", 0.5, 0.8333, 0.4401], ["Si", 0.5, 0.3333, 0.4401], ["Si", 0.6667, 0.6667, 0.4401], ["Si", 0.8333, 0.0, 0.4401], ["Si", 0.6667, 0.1667, 0.4401], ["Si", 0.8333, 0.5, 0.4401], ["Si", 0.0, 0.8333, 0.4401], ["Si", 0.0, 0.3333, 0.4401], ["C", 1.0, 0.5, 0.4263], ["C", 0.1667, 0.8333, 0.4263], ["C", 0.0, 0.0, 0.4263], ["C", 0.1667, 0.3333, 0.4263], ["C", 0.3333, 0.6667, 0.4263], ["C", 0.3333, 0.1667, 0.4263], ["C", 0.5, 0.5, 0.4263], ["C", 0.6667, 0.8333, 0.4263], ["C", 0.5, 1.0, 0.4263], ["C", 0.6667, 0.3333, 0.4263], ["C", 0.8333, 0.6667, 0.4263], ["C", 0.8333, 0.1667, 0.4263], ["Si", 1.0, 0.5, 0.3843], ["Si", 0.1667, 0.8333, 0.3843], ["Si", 0.0, 0.0, 0.3843], ["Si", 0.1667, 0.3333, 0.3843], ["Si", 0.3333, 0.6667, 0.3843], ["Si", 0.3333, 0.1667, 0.3843], ["Si", 0.5, 0.5, 0.3843], ["Si", 0.6667, 0.8333, 0.3843], ["Si", 0.5, 1.0, 0.3843], ["Si", 0.6667, 0.3333, 0.3843], ["Si", 0.8333, 0.6667, 0.3843], ["Si", 0.8333, 0.1667, 0.3843], ["C", 0.1667, 0.6667, 0.3703], ["C", 0.3333, 0.0, 0.3703], ["C", 0.1667, 0.1667, 0.3703], ["C", 0.3333, 0.5, 0.3703], ["C", 0.5, 0.8333, 0.3703], ["C", 0.5, 0.3333, 0.3703], ["C", 0.6667, 0.6667, 0.3703], ["C", 0.8333, 0.0, 0.3703], ["C", 0.6667, 0.1667, 0.3703], ["C", 0.8333, 0.5, 0.3703], ["C", 0.0, 0.8333, 0.3703], ["C", 0.0, 0.3333, 0.3703], ["H", 0.1667, 0.6667, 0.3466], ["H", 0.3333, 0.0, 0.3466], ["H", 0.1667, 0.1667, 0.3466], ["H", 0.3333, 0.5, 0.3466], ["H", 0.5, 0.8333, 0.3466], ["H", 0.5, 0.3333, 0.3466], ["H", 0.6667, 0.6667, 0.3466], ["H", 0.8333, 0.0, 0.3466], ["H", 0.6667, 0.1667, 0.3466], ["H", 0.8333, 0.5, 0.3466], ["H", 0.0, 0.8333, 0.3466], ["H", 0.0, 0.3333, 0.3466], ["Si", 0.0032, 0.4976, 0.9999], ["Si", 0.162, 0.8337, 0.9993], ["Si", 0.9968, 0.0023, 0.9998], ["Si", 0.1724, 0.3349, 0.0021], ["Si", 0.3352, 0.6657, 0.0011], ["Si", 0.33, 0.1652, 0.9973], ["Si", 0.5027, 0.5043, 0.0001], ["Si", 0.6675, 0.8349, 0.9995], ["Si", 0.4941, 0.9981, 0.9998], ["Si", 0.6683, 0.3341, 0.9982], ["Si", 0.8316, 0.6679, 0.9983], ["Si", 0.829, 0.1626, 0.0006], ["C", 0.1674, 0.668, 0.0133], ["C", 0.3291, 0.0001, 0.0133], ["C", 0.1674, 0.166, 0.0139], ["C", 0.3365, 0.5018, 0.0151], ["C", 0.4997, 0.8342, 0.0138], ["C", 0.4996, 0.3331, 0.0119], ["C", 0.6677, 0.6679, 0.0139], ["C", 0.8314, 0.9997, 0.0146], ["C", 0.6633, 0.1664, 0.0133], ["C", 0.8347, 0.5006, 0.0125], ["C", 0.9969, 0.8335, 0.0132], ["C", 0.0003, 0.3304, 0.014], ["Si", 0.1668, 0.6672, 0.0556], ["Si", 0.3323, 0.0003, 0.0554], ["Si", 0.167, 0.1661, 0.0557], ["Si", 0.3343, 0.5006, 0.0565], ["Si", 0.5001, 0.8337, 0.0557], ["Si", 0.4999, 0.3329, 0.0549], ["Si", 0.6672, 0.667, 0.0556], ["Si", 0.833, 0.9998, 0.056], ["Si", 0.6659, 0.1668, 0.0555], ["Si", 0.8333, 0.5002, 0.0551], ["Si", 0.9992, 0.8331, 0.0554], ["Si", 0.9998, 0.3326, 0.0559], ["C", 0.1667, 0.5, 0.0697], ["C", 0.3333, 0.8333, 0.0697], ["C", 0.1667, 1.0, 0.0697], ["C", 0.3333, 0.3333, 0.0697], ["C", 0.5, 0.6667, 0.0697], ["C", 0.5, 0.1667, 0.0697], ["C", 0.6667, 0.5, 0.0697], ["C", 0.8333, 0.8333, 0.0697], ["C", 0.6667, 1.0, 0.0697], ["C", 0.8333, 0.3333, 0.0697], ["C", 0.0, 0.6667, 0.0697], ["C", 0.0, 0.1667, 0.0697], ["Si", 0.1667, 0.5, 0.1117], ["Si", 0.3333, 0.8333, 0.1117], ["Si", 0.1667, 1.0, 0.1117], ["Si", 0.3333, 0.3333, 0.1117], ["Si", 0.5, 0.6667, 0.1117], ["Si", 0.5, 0.1667, 0.1117], ["Si", 0.6667, 0.5, 0.1117], ["Si", 0.8333, 0.8333, 0.1117], ["Si", 0.6667, 1.0, 0.1117], ["Si", 0.8333, 0.3333, 0.1117], ["Si", 0.0, 0.6667, 0.1117], ["Si", 0.0, 0.1667, 0.1117], ["C", 0.1667, 0.6667, 0.1256], ["C", 0.3333, 0.0, 0.1256], ["C", 0.1667, 0.1667, 0.1256], ["C", 0.3333, 0.5, 0.1256], ["C", 0.5, 0.8333, 0.1256], ["C", 0.5, 0.3333, 0.1256], ["C", 0.6667, 0.6667, 0.1256], ["C", 0.8333, 0.0, 0.1256], ["C", 0.6667, 0.1667, 0.1256], ["C", 0.8333, 0.5, 0.1256], ["C", 0.0, 0.8333, 0.1256], ["C", 0.0, 0.3333, 0.1256], ["Si", 0.1667, 0.6667, 0.1675], ["Si", 0.3333, 0.0, 0.1675], ["Si", 0.1667, 0.1667, 0.1675], ["Si", 0.3333, 0.5, 0.1675], ["Si", 0.5, 0.8333, 0.1675], ["Si", 0.5, 0.3333, 0.1675], ["Si", 0.6667, 0.6667, 0.1675], ["Si", 0.8333, 0.0, 0.1675], ["Si", 0.6667, 0.1667, 0.1675], ["Si", 0.8333, 0.5, 0.1675], ["Si", 0.0, 0.8333, 0.1675], ["Si", 0.0, 0.3333, 0.1675], ["C", 1.0, 0.5, 0.1813], ["C", 0.1667, 0.8333, 0.1813], ["C", 0.0, 0.0, 0.1813], ["C", 0.1667, 0.3333, 0.1813], ["C", 0.3333, 0.6667, 0.1813], ["C", 0.3333, 0.1667, 0.1813], ["C", 0.5, 0.5, 0.1813], ["C", 0.6667, 0.8333, 0.1813], ["C", 0.5, 1.0, 0.1813], ["C", 0.6667, 0.3333, 0.1813], ["C", 0.8333, 0.6667, 0.1813], ["C", 0.8333, 0.1667, 0.1813], ["Si", 1.0, 0.5, 0.2233], ["Si", 0.1667, 0.8333, 0.2233], ["Si", 0.0, 0.0, 0.2233], ["Si", 0.1667, 0.3333, 0.2233], ["Si", 0.3333, 0.6667, 0.2233], ["Si", 0.3333, 0.1667, 0.2233], ["Si", 0.5, 0.5, 0.2233], ["Si", 0.6667, 0.8333, 0.2233], ["Si", 0.5, 1.0, 0.2233], ["Si", 0.6667, 0.3333, 0.2233], ["Si", 0.8333, 0.6667, 0.2233], ["Si", 0.8333, 0.1667, 0.2233], ["C", 0.1667, 0.6667, 0.2373], ["C", 0.3333, 0.0, 0.2373], ["C", 0.1667, 0.1667, 0.2373], ["C", 0.3333, 0.5, 0.2373], ["C", 0.5, 0.8333, 0.2373], ["C", 0.5, 0.3333, 0.2373], ["C", 0.6667, 0.6667, 0.2373], ["C", 0.8333, 0.0, 0.2373], ["C", 0.6667, 0.1667, 0.2373], ["C", 0.8333, 0.5, 0.2373], ["C", 0.0, 0.8333, 0.2373], ["C", 0.0, 0.3333, 0.2373], ["H", 0.1667, 0.6667, 0.261], ["H", 0.3333, 0.0, 0.261], ["H", 0.1667, 0.1667, 0.261], ["H", 0.3333, 0.5, 0.261], ["H", 0.5, 0.8333, 0.261], ["H", 0.5, 0.3333, 0.261], ["H", 0.6667, 0.6667, 0.261], ["H", 0.8333, 0.0, 0.261], ["H", 0.6667, 0.1667, 0.261], ["H", 0.8333, 0.5, 0.261], ["H", 0.0, 0.8333, 0.261], ["H", 0.0, 0.3333, 0.261], ["O", 0.4859, 0.9995, 0.6432], ["Ho", 0.3734, 0.0679, 0.8662], ["O", 0.8399, 0.1883, 0.6415], ["Ho", 0.558, 0.6724, 0.6845], ["O", 0.7368, 0.3046, 0.7074], ["Ho", 0.2409, 0.9997, 0.6801], ["O", 0.1223, 0.8819, 0.8382], ["O", 0.2678, 0.7911, 0.7047], ["O", 0.7393, 0.0821, 0.8816], ["O", 0.707, 0.5346, 0.9057], ["O", 0.6332, 0.5081, 0.7008], ["O", 0.5854, 0.9173, 0.7025], ["Ho", 0.16, 0.7457, 0.7496], ["O", 0.1538, 0.0418, 0.7869], ["O", 0.1673, 0.825, 0.6462], ["O", 0.5146, 0.18, 0.9028], ["Ho", 0.8234, 0.4634, 0.7972], ["Ho", 0.3133, 0.2776, 0.8081], ["O", 0.4245, 0.1076, 0.8148], ["O", 0.8051, 0.8108, 0.6994], ["O", 0.337, 0.6557, 0.9642], ["Ho", 0.2041, 0.3557, 0.732], ["O", 0.3837, 0.4681, 0.8371], ["O", 0.3933, 0.9362, 0.7576], ["O", 0.8734, 0.8711, 0.7628], ["Ho", 0.1739, 0.7186, 0.8518], ["O", 0.0835, 0.1545, 0.9071], ["O", 0.2499, 0.7842, 0.8012], ["Ga", 0.5734, 0.9019, 0.8771], ["O", 0.7736, 0.265, 0.822], ["O", 0.2578, 0.5772, 0.7592], ["O", 0.1271, 0.9202, 0.7254], ["O", 0.6682, 0.3214, 0.6447], ["Ho", 0.8967, 0.167, 0.8016], ["Ho", 0.7962, 0.6618, 0.7376], ["Ga", 0.331, 0.3507, 0.6671], ["O", 0.3249, 0.164, 0.9604], ["O", 0.501, 0.5134, 0.9632], ["O", 0.8274, 0.6781, 0.6439], ["Ho", 0.8802, 0.5211, 0.9326], ["O", 0.4354, 0.8794, 0.8501], ["Ga", 0.8523, 0.9258, 0.667], ["Ho", 0.8791, 0.3357, 0.865], ["O", 0.671, 0.8344, 0.9639], ["O", 0.9091, 0.8309, 0.8997], ["O", 0.9954, 0.4981, 0.6454], ["O", 0.4905, 0.4946, 0.6454], ["Ho", 0.906, 0.0205, 0.8728], ["O", 0.0143, 0.2492, 0.8549], ["Ho", 0.0109, 0.2783, 0.9365], ["Ho", 0.5089, 0.9383, 0.7979], ["Ho", 0.8051, 0.5093, 0.6721], ["O", 0.3584, 0.6728, 0.6437], ["O", 0.1367, 0.3154, 0.7945], ["Ho", 0.5828, 0.6597, 0.8362], ["O", 0.7102, 0.0452, 0.773], ["O", 0.955, 0.4011, 0.7666], ["O", 0.1939, 0.3481, 0.9658], ["Ga", 0.1335, 0.4854, 0.7916], ["O", 0.5195, 0.7294, 0.7974], ["O", 0.2728, 0.1905, 0.8552], ["O", 0.9668, 0.5834, 0.8796], ["O", 0.6729, 0.3362, 0.9609], ["Ga", 0.8433, 0.6586, 0.8771], ["O", 0.6847, 0.4426, 0.7613], ["O", 0.8198, 0.1566, 0.9644], ["O", 0.4568, 0.0999, 0.7017], ["O", 0.997, 0.0137, 0.9641], ["O", 0.0155, 0.0075, 0.6448], ["Ho", 0.2372, 0.3541, 0.8761], ["O", 0.0419, 0.3873, 0.7011], ["Ga", 0.9079, 0.4059, 0.7269], ["O", 0.2329, 0.8845, 0.8975], ["O", 0.1565, 0.8358, 0.9625], ["Ga", 0.4415, 0.9352, 0.7194], ["Ga", 0.2491, 0.9556, 0.8045], ["O", 0.5922, 0.7029, 0.737], ["Ho", 0.6512, 0.115, 0.9297], ["O", 0.8497, 0.3195, 0.9139], ["Ga", 0.3229, 0.5026, 0.941], ["Ho", 0.1917, 0.6131, 0.6748], ["Ho", 0.7681, 0.9646, 0.7337], ["Ga", 0.4537, 0.6093, 0.7646], ["O", 0.3302, 0.5072, 0.6934], ["O", 0.0126, 0.4881, 0.964], ["O", 0.8688, 0.0872, 0.6887], ["Ho", 0.6736, 0.7108, 0.9279], ["O", 0.3262, 0.1838, 0.6452], ["O", 0.1809, 0.4838, 0.9119], ["O", 0.0527, 0.5171, 0.8248], ["O", 0.1592, 0.3306, 0.6455], ["O", 0.4795, 0.9918, 0.9637], ["Ho", 0.5258, 0.313, 0.7262], ["Ga", 0.0626, 0.0084, 0.7493], ["Ho", 0.3144, 0.8092, 0.9346], ["O", 0.3976, 0.4076, 0.7626], ["O", 0.9586, 0.5946, 0.7152], ["Ho", 0.9366, 0.8369, 0.8077], ["O", 0.7835, 0.6354, 0.8363], ["O", 0.0138, 0.1458, 0.7431], ["Ho", 0.6521, 0.1206, 0.6736], ["O", 0.4219, 0.4713, 0.91], ["O", 0.5204, 0.8746, 0.9154], ["O", 0.295, 0.243, 0.7024], ["O", 0.8486, 0.9638, 0.8262], ["Ga", 0.9893, 0.2572, 0.6691], ["O", 0.6556, 0.7837, 0.8765], ["Ho", 0.1113, 0.9801, 0.93], ["O", 0.6787, 0.843, 0.6452], ["O", 0.8245, 0.6638, 0.9617], ["O", 0.9581, 0.6828, 0.7771], ["Ho", 0.5012, 0.3367, 0.9313]]}, "structure_after_r2scan": {"lattice_angstrom": [[9.228, 5.328, 0.0], [-9.228, 5.328, 0.0], [0.0, 0.0, 45.1]], "sites_fractional": [["Si", 0.0007, 0.5017, 0.6087], ["Si", 0.1667, 0.8318, 0.6097], ["Si", 0.0036, 0.0005, 0.6077], ["Si", 0.1655, 0.3323, 0.6072], ["Si", 0.3384, 0.6677, 0.6084], ["Si", 0.3335, 0.1675, 0.6085], ["Si", 0.4998, 0.4982, 0.6085], ["Si", 0.6671, 0.8336, 0.6083], ["Si", 0.4958, 0.9978, 0.608], ["Si", 0.666, 0.3288, 0.6087], ["Si", 0.8327, 0.669, 0.6083], ["Si", 0.8342, 0.1693, 0.6058], ["C", 0.1688, 0.6666, 0.5949], ["C", 0.3307, 0.0, 0.5944], ["C", 0.1674, 0.1675, 0.594], ["C", 0.3332, 0.4979, 0.5943], ["C", 0.5019, 0.8341, 0.5941], ["C", 0.5009, 0.3326, 0.5947], ["C", 0.6647, 0.666, 0.5944], ["C", 0.8351, 0.0003, 0.5944], ["C", 0.6652, 0.1643, 0.5935], ["C", 0.8328, 0.5, 0.595], ["C", 0.0008, 0.8332, 0.5943], ["C", 0.0018, 0.3359, 0.5937], ["Si", 0.167, 0.6669, 0.5526], ["Si", 0.3325, 0.9999, 0.5524], ["Si", 0.1669, 0.1667, 0.5519], ["Si", 0.3332, 0.4994, 0.5521], ["Si", 0.5004, 0.8335, 0.5521], ["Si", 0.5003, 0.3331, 0.5523], ["Si", 0.6659, 0.6662, 0.5522], ["Si", 0.8333, 0.9995, 0.552], ["Si", 0.6659, 0.1662, 0.5518], ["Si", 0.8332, 0.5, 0.5525], ["Si", 0.0004, 0.8332, 0.5523], ["Si", 0.0009, 0.3345, 0.5517], ["C", 0.1667, 0.5, 0.538], ["C", 0.3333, 0.8333, 0.538], ["C", 0.1667, 1.0, 0.538], ["C", 0.3333, 0.3333, 0.538], ["C", 0.5, 0.6667, 0.538], ["C", 0.5, 0.1667, 0.538], ["C", 0.6667, 0.5, 0.538], ["C", 0.8333, 0.8333, 0.538], ["C", 0.6667, 1.0, 0.538], ["C", 0.8333, 0.3333, 0.538], ["C", 0.0, 0.6667, 0.538], ["C", 0.0, 0.1667, 0.538], ["Si", 0.1667, 0.5, 0.496], ["Si", 0.3333, 0.8333, 0.496], ["Si", 0.1667, 1.0, 0.496], ["Si", 0.3333, 0.3333, 0.496], ["Si", 0.5, 0.6667, 0.496], ["Si", 0.5, 0.1667, 0.496], ["Si", 0.6667, 0.5, 0.496], ["Si", 0.8333, 0.8333, 0.496], ["Si", 0.6667, 1.0, 0.496], ["Si", 0.8333, 0.3333, 0.496], ["Si", 0.0, 0.6667, 0.496], ["Si", 0.0, 0.1667, 0.496], ["C", 0.1667, 0.6667, 0.482], ["C", 0.3333, 0.0, 0.482], ["C", 0.1667, 0.1667, 0.482], ["C", 0.3333, 0.5, 0.482], ["C", 0.5, 0.8333, 0.482], ["C", 0.5, 0.3333, 0.482], ["C", 0.6667, 0.6667, 0.482], ["C", 0.8333, 0.0, 0.482], ["C", 0.6667, 0.1667, 0.482], ["C", 0.8333, 0.5, 0.482], ["C", 0.0, 0.8333, 0.482], ["C", 0.0, 0.3333, 0.482], ["Si", 0.1667, 0.6667, 0.4401], ["Si", 0.3333, 0.0, 0.4401], ["Si", 0.1667, 0.1667, 0.4401], ["Si", 0.3333, 0.5, 0.4401], ["Si", 0.5, 0.8333, 0.4401], ["Si", 0.5, 0.3333, 0.4401], ["Si", 0.6667, 0.6667, 0.4401], ["Si", 0.8333, 0.0, 0.4401], ["Si", 0.6667, 0.1667, 0.4401], ["Si", 0.8333, 0.5, 0.4401], ["Si", 0.0, 0.8333, 0.4401], ["Si", 0.0, 0.3333, 0.4401], ["C", 1.0, 0.5, 0.4263], ["C", 0.1667, 0.8333, 0.4263], ["C", 0.0, 0.0, 0.4263], ["C", 0.1667, 0.3333, 0.4263], ["C", 0.3333, 0.6667, 0.4263], ["C", 0.3333, 0.1667, 0.4263], ["C", 0.5, 0.5, 0.4263], ["C", 0.6667, 0.8333, 0.4263], ["C", 0.5, 1.0, 0.4263], ["C", 0.6667, 0.3333, 0.4263], ["C", 0.8333, 0.6667, 0.4263], ["C", 0.8333, 0.1667, 0.4263], ["Si", 1.0, 0.5, 0.3843], ["Si", 0.1667, 0.8333, 0.3843], ["Si", 0.0, 0.0, 0.3843], ["Si", 0.1667, 0.3333, 0.3843], ["Si", 0.3333, 0.6667, 0.3843], ["Si", 0.3333, 0.1667, 0.3843], ["Si", 0.5, 0.5, 0.3843], ["Si", 0.6667, 0.8333, 0.3843], ["Si", 0.5, 1.0, 0.3843], ["Si", 0.6667, 0.3333, 0.3843], ["Si", 0.8333, 0.6667, 0.3843], ["Si", 0.8333, 0.1667, 0.3843], ["C", 0.1667, 0.6667, 0.3703], ["C", 0.3333, 0.0, 0.3703], ["C", 0.1667, 0.1667, 0.3703], ["C", 0.3333, 0.5, 0.3703], ["C", 0.5, 0.8333, 0.3703], ["C", 0.5, 0.3333, 0.3703], ["C", 0.6667, 0.6667, 0.3703], ["C", 0.8333, 0.0, 0.3703], ["C", 0.6667, 0.1667, 0.3703], ["C", 0.8333, 0.5, 0.3703], ["C", 0.0, 0.8333, 0.3703], ["C", 0.0, 0.3333, 0.3703], ["H", 0.1667, 0.6667, 0.3466], ["H", 0.3333, 0.0, 0.3466], ["H", 0.1667, 0.1667, 0.3466], ["H", 0.3333, 0.5, 0.3466], ["H", 0.5, 0.8333, 0.3466], ["H", 0.5, 0.3333, 0.3466], ["H", 0.6667, 0.6667, 0.3466], ["H", 0.8333, 0.0, 0.3466], ["H", 0.6667, 0.1667, 0.3466], ["H", 0.8333, 0.5, 0.3466], ["H", 0.0, 0.8333, 0.3466], ["H", 0.0, 0.3333, 0.3466], ["Si", 0.0032, 0.4962, 0.9996], ["Si", 0.1623, 0.8328, 0.9995], ["Si", 0.9967, 0.001, 0.9997], ["Si", 0.1714, 0.3333, 0.0018], ["Si", 0.3346, 0.6636, 0.0004], ["Si", 0.3293, 0.1633, 0.9974], ["Si", 0.5027, 0.5031, 0.9996], ["Si", 0.6676, 0.8336, 0.9991], ["Si", 0.4949, 0.9974, 0.9999], ["Si", 0.6686, 0.3326, 0.9981], ["Si", 0.8323, 0.6662, 0.9982], ["Si", 0.8288, 0.1614, 0.0003], ["C", 0.1675, 0.6666, 0.013], ["C", 0.3297, 0.9989, 0.0133], ["C", 0.1669, 0.1649, 0.0138], ["C", 0.3361, 0.5003, 0.0146], ["C", 0.4994, 0.8324, 0.0133], ["C", 0.4997, 0.3321, 0.0115], ["C", 0.6678, 0.6667, 0.0135], ["C", 0.8312, 0.9985, 0.0143], ["C", 0.6637, 0.1654, 0.0132], ["C", 0.8349, 0.4993, 0.0123], ["C", 0.9969, 0.8326, 0.0131], ["C", 0.0, 0.3293, 0.0138], ["Si", 0.1669, 0.667, 0.0554], ["Si", 0.3324, 0.0001, 0.0554], ["Si", 0.1669, 0.1659, 0.0556], ["Si", 0.3343, 0.5004, 0.0562], ["Si", 0.5, 0.8332, 0.0555], ["Si", 0.4998, 0.3328, 0.0548], ["Si", 0.6672, 0.6668, 0.0554], ["Si", 0.8329, 0.9995, 0.0558], ["Si", 0.6659, 0.1666, 0.0554], ["Si", 0.8333, 0.4999, 0.055], ["Si", 0.999, 0.833, 0.0553], ["Si", 0.9997, 0.3323, 0.0558], ["C", 0.1667, 0.5, 0.0697], ["C", 0.3333, 0.8333, 0.0697], ["C", 0.1667, 1.0, 0.0697], ["C", 0.3333, 0.3333, 0.0697], ["C", 0.5, 0.6667, 0.0697], ["C", 0.5, 0.1667, 0.0697], ["C", 0.6667, 0.5, 0.0697], ["C", 0.8333, 0.8333, 0.0697], ["C", 0.6667, 1.0, 0.0697], ["C", 0.8333, 0.3333, 0.0697], ["C", 0.0, 0.6667, 0.0697], ["C", 0.0, 0.1667, 0.0697], ["Si", 0.1667, 0.5, 0.1117], ["Si", 0.3333, 0.8333, 0.1117], ["Si", 0.1667, 1.0, 0.1117], ["Si", 0.3333, 0.3333, 0.1117], ["Si", 0.5, 0.6667, 0.1117], ["Si", 0.5, 0.1667, 0.1117], ["Si", 0.6667, 0.5, 0.1117], ["Si", 0.8333, 0.8333, 0.1117], ["Si", 0.6667, 1.0, 0.1117], ["Si", 0.8333, 0.3333, 0.1117], ["Si", 0.0, 0.6667, 0.1117], ["Si", 0.0, 0.1667, 0.1117], ["C", 0.1667, 0.6667, 0.1256], ["C", 0.3333, 0.0, 0.1256], ["C", 0.1667, 0.1667, 0.1256], ["C", 0.3333, 0.5, 0.1256], ["C", 0.5, 0.8333, 0.1256], ["C", 0.5, 0.3333, 0.1256], ["C", 0.6667, 0.6667, 0.1256], ["C", 0.8333, 0.0, 0.1256], ["C", 0.6667, 0.1667, 0.1256], ["C", 0.8333, 0.5, 0.1256], ["C", 0.0, 0.8333, 0.1256], ["C", 0.0, 0.3333, 0.1256], ["Si", 0.1667, 0.6667, 0.1675], ["Si", 0.3333, 0.0, 0.1675], ["Si", 0.1667, 0.1667, 0.1675], ["Si", 0.3333, 0.5, 0.1675], ["Si", 0.5, 0.8333, 0.1675], ["Si", 0.5, 0.3333, 0.1675], ["Si", 0.6667, 0.6667, 0.1675], ["Si", 0.8333, 0.0, 0.1675], ["Si", 0.6667, 0.1667, 0.1675], ["Si", 0.8333, 0.5, 0.1675], ["Si", 0.0, 0.8333, 0.1675], ["Si", 0.0, 0.3333, 0.1675], ["C", 1.0, 0.5, 0.1813], ["C", 0.1667, 0.8333, 0.1813], ["C", 0.0, 0.0, 0.1813], ["C", 0.1667, 0.3333, 0.1813], ["C", 0.3333, 0.6667, 0.1813], ["C", 0.3333, 0.1667, 0.1813], ["C", 0.5, 0.5, 0.1813], ["C", 0.6667, 0.8333, 0.1813], ["C", 0.5, 1.0, 0.1813], ["C", 0.6667, 0.3333, 0.1813], ["C", 0.8333, 0.6667, 0.1813], ["C", 0.8333, 0.1667, 0.1813], ["Si", 1.0, 0.5, 0.2233], ["Si", 0.1667, 0.8333, 0.2233], ["Si", 0.0, 0.0, 0.2233], ["Si", 0.1667, 0.3333, 0.2233], ["Si", 0.3333, 0.6667, 0.2233], ["Si", 0.3333, 0.1667, 0.2233], ["Si", 0.5, 0.5, 0.2233], ["Si", 0.6667, 0.8333, 0.2233], ["Si", 0.5, 1.0, 0.2233], ["Si", 0.6667, 0.3333, 0.2233], ["Si", 0.8333, 0.6667, 0.2233], ["Si", 0.8333, 0.1667, 0.2233], ["C", 0.1667, 0.6667, 0.2373], ["C", 0.3333, 0.0, 0.2373], ["C", 0.1667, 0.1667, 0.2373], ["C", 0.3333, 0.5, 0.2373], ["C", 0.5, 0.8333, 0.2373], ["C", 0.5, 0.3333, 0.2373], ["C", 0.6667, 0.6667, 0.2373], ["C", 0.8333, 0.0, 0.2373], ["C", 0.6667, 0.1667, 0.2373], ["C", 0.8333, 0.5, 0.2373], ["C", 0.0, 0.8333, 0.2373], ["C", 0.0, 0.3333, 0.2373], ["H", 0.1667, 0.6667, 0.261], ["H", 0.3333, 0.0, 0.261], ["H", 0.1667, 0.1667, 0.261], ["H", 0.3333, 0.5, 0.261], ["H", 0.5, 0.8333, 0.261], ["H", 0.5, 0.3333, 0.261], ["H", 0.6667, 0.6667, 0.261], ["H", 0.8333, 0.0, 0.261], ["H", 0.6667, 0.1667, 0.261], ["H", 0.8333, 0.5, 0.261], ["H", 0.0, 0.8333, 0.261], ["H", 0.0, 0.3333, 0.261], ["O", 0.4862, 0.9981, 0.6437], ["Ho", 0.3712, 0.0542, 0.867], ["O", 0.8415, 0.1859, 0.6421], ["Ho", 0.56, 0.6619, 0.6849], ["O", 0.7375, 0.2928, 0.7067], ["Ho", 0.2506, 0.9933, 0.6798], ["O", 0.1136, 0.8604, 0.8382], ["O", 0.2669, 0.7707, 0.7045], ["O", 0.7422, 0.0727, 0.8817], ["O", 0.7051, 0.525, 0.906], ["O", 0.6361, 0.4973, 0.7005], ["O", 0.5878, 0.901, 0.7022], ["Ho", 0.1609, 0.7314, 0.7494], ["O", 0.1484, 0.0233, 0.7875], ["O", 0.1669, 0.8292, 0.6458], ["O", 0.5107, 0.1734, 0.9031], ["Ho", 0.8246, 0.4469, 0.7959], ["Ho", 0.3083, 0.2599, 0.8083], ["O", 0.4206, 0.0907, 0.8152], ["O", 0.8055, 0.7953, 0.6998], ["O", 0.3344, 0.6514, 0.9632], ["Ho", 0.2072, 0.339, 0.7319], ["O", 0.3824, 0.4484, 0.8374], ["O", 0.3958, 0.9114, 0.7572], ["O", 0.8729, 0.8537, 0.7624], ["Ho", 0.172, 0.7038, 0.8514], ["O", 0.0794, 0.142, 0.9066], ["O", 0.2469, 0.7709, 0.8009], ["Ga", 0.5731, 0.8937, 0.877], ["O", 0.7763, 0.2519, 0.8223], ["O", 0.2549, 0.5585, 0.759], ["O", 0.1347, 0.9073, 0.7256], ["O", 0.6698, 0.3184, 0.6451], ["Ho", 0.893, 0.1495, 0.8028], ["Ho", 0.7967, 0.6456, 0.7373], ["Ga", 0.3351, 0.3423, 0.6668], ["O", 0.3229, 0.1601, 0.9604], ["O", 0.5029, 0.5123, 0.9625], ["O", 0.8281, 0.6761, 0.6445], ["Ho", 0.8771, 0.5095, 0.9325], ["O", 0.4315, 0.8651, 0.8501], ["Ga", 0.8511, 0.9049, 0.6666], ["Ho", 0.8851, 0.3269, 0.8646], ["O", 0.6709, 0.8321, 0.9633], ["O", 0.9068, 0.8204, 0.9001], ["O", 0.9989, 0.5006, 0.6456], ["O", 0.4919, 0.4911, 0.6455], ["Ho", 0.904, 0.0077, 0.8729], ["O", 0.0124, 0.2333, 0.8542], ["Ho", 0.0088, 0.2669, 0.9359], ["Ho", 0.505, 0.9205, 0.7978], ["Ho", 0.8104, 0.5036, 0.6713], ["O", 0.3539, 0.6661, 0.6441], ["O", 0.1315, 0.294, 0.7942], ["Ho", 0.5779, 0.6437, 0.8374], ["O", 0.7106, 0.0256, 0.7736], ["O", 0.9524, 0.3845, 0.7662], ["O", 0.1912, 0.3442, 0.9653], ["Ga", 0.1309, 0.4651, 0.7912], ["O", 0.5159, 0.7119, 0.7982], ["O", 0.2653, 0.1698, 0.8548], ["O", 0.9659, 0.5734, 0.879], ["O", 0.674, 0.3344, 0.9605], ["Ga", 0.8413, 0.6473, 0.8773], ["O", 0.6858, 0.4278, 0.7605], ["O", 0.8184, 0.1555, 0.9641], ["O", 0.4611, 0.0843, 0.7024], ["O", 0.9964, 0.0117, 0.9637], ["O", 0.013, 0.0093, 0.6447], ["Ho", 0.2337, 0.3353, 0.876], ["O", 0.0422, 0.3666, 0.701], ["Ga", 0.9096, 0.3901, 0.726], ["O", 0.2304, 0.8789, 0.8981], ["O", 0.1565, 0.8353, 0.9628], ["Ga", 0.4412, 0.9147, 0.7188], ["Ga", 0.2443, 0.9398, 0.8056], ["O", 0.5932, 0.6879, 0.7373], ["Ho", 0.6503, 0.1107, 0.9293], ["O", 0.8493, 0.3114, 0.9132], ["Ga", 0.3192, 0.4963, 0.94], ["Ho", 0.1907, 0.5899, 0.6756], ["Ho", 0.7694, 0.9485, 0.7338], ["Ga", 0.4532, 0.5941, 0.7648], ["O", 0.3326, 0.4946, 0.6938], ["O", 0.012, 0.4854, 0.9636], ["O", 0.8631, 0.0672, 0.6886], ["Ho", 0.68, 0.7025, 0.9296], ["O", 0.3259, 0.1767, 0.6453], ["O", 0.1738, 0.4656, 0.9104], ["O", 0.0553, 0.5032, 0.8246], ["O", 0.1615, 0.3275, 0.6459], ["O", 0.4813, 0.9922, 0.9636], ["Ho", 0.532, 0.3015, 0.725], ["Ga", 0.0627, 0.99, 0.7493], ["Ho", 0.3166, 0.8128, 0.9359], ["O", 0.3961, 0.3916, 0.7631], ["O", 0.9597, 0.5792, 0.7152], ["Ho", 0.9316, 0.8194, 0.8076], ["O", 0.7784, 0.6248, 0.8367], ["O", 0.0174, 0.1281, 0.7413], ["Ho", 0.6553, 0.1069, 0.6738], ["O", 0.4133, 0.4533, 0.9097], ["O", 0.5155, 0.8783, 0.9147], ["O", 0.3019, 0.2334, 0.7023], ["O", 0.8491, 0.9494, 0.8266], ["Ga", 0.9902, 0.2329, 0.669], ["O", 0.6491, 0.7708, 0.8772], ["Ho", 0.1089, 0.9725, 0.9303], ["O", 0.6767, 0.8353, 0.6455], ["O", 0.8261, 0.6599, 0.9613], ["O", 0.9564, 0.6665, 0.7768], ["Ho", 0.4981, 0.3287, 0.9321]]}, "definitions": "The barrier for holes is the channel's valence edge less the insulator's, and that for electrons is the insulator's conduction edge less the channel's. By our own rule, the glass's valence edge passes over one filled level for every 20 anions, which in oxides usually puts it 0.2 to 0.7 eV under the highest, and with nitrogen can put it further. Its conduction edge passes over up to as many empty levels that are spread over fewer than ten atoms.", "run_times": ["r²SCAN and HSE06 on the channel's crystal in our DFT code (8 atoms): 8 s on 16 vCPUs (Intel Xeon).", "melt, quench and vibrations of the glass with PET-MAD, 6 runs (100 atoms): 2,254 to 2,942 s each on 4 vCPUs (AMD EPYC).", "r²SCAN relaxation of the glass in our DFT code, 6 runs (100 atoms): 134 to 312 s each on 16 vCPUs (AMD EPYC, Intel Xeon).", "levels of the glass in our DFT code, once with HSE06 and twice with dielectric-dependent PBE0, 6 runs (100 atoms): 242 to 301 s each on 16 vCPUs (AMD EPYC).", "melt and quench of the insulator on the channel with PET-MAD, 10 runs (280 atoms): 813 to 2,110 s each on 16 vCPUs (AMD EPYC, Intel Xeon).", "r²SCAN relaxation of the stack in our DFT code, 10 runs (376 atoms): 216 to 503 s each on 16 vCPUs (AMD EPYC, Intel Xeon)."]}